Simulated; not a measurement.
{"formula": "SrCaTeSe", "space_group": "R3m", "property": "second-order optical susceptibility", "method": {"name": "r²SCAN perturbation theory to third order, for the electrons at low frequency with the ions held, on the structure from r²SCAN+rVV10", "program": "The DFT code, with our own scripts for the figures over directions", "known_error": "In our tests on 17 crystals with gaps over 1.5 eV in r²SCAN, a main entry was typically 15% from the one measured with infrared light and at worst 3 times it, in NaNO₂, and small entries were far rougher."}, "notes": ["The response has local fields but no excitons, and keeps r²SCAN's own gap, which is about 2.2 eV on its k-mesh, though a mesh can miss the band edges.", "d is half of χ⁽²⁾, in Voigt's notation with x along a and z along c. Symmetry, and Kleinman's at low frequency, gives the entries that aren't listed, and all change sign in the inverted crystal.", "A powder's d is Kurtz and Perry's root mean square over orientations, which ignores phase matching. The largest d is a size, without its sign.", "Miller's ratio is the powder's d over the cube of the mean linear susceptibility.", "The values leave out spin–orbit coupling.", "The remaining notes are on the crystal's structure and ground state.", "The gap in r²SCAN+rVV10 is typically 20 to 30% too narrow, by our tests.", "With spin–orbit coupling a gap in r²SCAN+rVV10 is usually too narrow, so it needn't be nearer the real one than the gap without."], "values": {"powder_d_pm_per_V": 0.17, "largest_d_with_pump_and_harmonic_polarised_alike_pm_per_V": 0.21, "light_polarised_for_that_d": "along c", "d_pm_per_V": {"d33": -0.21, "d31": 0.16, "d22": -0.07}, "refractive_indices_for_light_polarised": {"across c": 2.317, "along c": 2.306}, "miller_ratio_pm_per_V": 0.002}, "structure": {"cell": {"a": 4.442, "c": 21.86}, "sites": [["Sr", "3a", 0, 0, 0], ["Ca", "3a", 0, 0, 0.4895], ["Te", "3a", 0, 0, 0.2401], ["Se", "3a", 0, 0, 0.7486]], "relaxed_in": "r²SCAN+rVV10", "starting_structure": "a calculated one from the Alexandria database"}, "ground_state": {"method": "r²SCAN+rVV10", "program": "dft", "energy_above_hull_meV_per_atom": 42, "magnetic_order": "none"}, "run_times": {"this_property": ["r²SCAN DFPT Raman tensors and χ⁽²⁾ with their ground state (4 atoms, 5×5×5 k-mesh, 8×8×8 k-mesh for the density and further k-points of its own for the field's response): 90 s on 16 vCPUs (Intel Xeon)."]}}